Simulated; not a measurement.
{"formula": "MnOAt2", "space_group": "C2/m", "property": "relaxed structure and formation energy", "method": {"name": "r²SCAN+U+rVV10 (U = 1.7 eV on Mn)", "program": "our DFT code", "known_error": "On oxides and halides with a U in our tests, it missed measured formation enthalpies by 0.03 eV per atom and volumes by 2% on average."}, "notes": ["DFT took every step of the relaxation. No distortion of lower symmetry was looked for, except any that an order of spins or orbitals brings, so the crystal may be unstable against one.", "The values with spin–orbit coupling rest on a further run, with no atom moved and the spins started along c. All the others leave it out. In our tests on six compounds, our DFT code and VASP differed by 0.01 eV per atom on average in the coupling's effect on the formation energy.", "The hull is built from a list of measured and predicted phases of these elements, in the same method. Most of those were relaxed by a learned potential and then loosely by DFT, which in a few left the potential's cell as it was.", "The energies of the metals with a U, and of O₂, F₂ and Cl₂, each have a shift that is fitted to measured formation enthalpies.", "The states at the Fermi level are averaged over about 0.1 eV.", "A label such as At1 counts that element's sites, in the structure's order.", "Our list of phases has no other structure of this formula, so none was compared.", "Nearly all the compounds of At from which the hull is built are copies of like elements' compounds, so a missing competing phase is likelier than usual.", "Spin–orbit coupling, left out unless a result names it, is strong in At. In our r²SCAN tests it raised four astatides' formation energies by 0.2 eV per At atom, lowered KAtF₄'s by as much, and narrowed the astatides' gaps by up to 0.9 eV.", "Astatine has no stable isotope, so this crystal is radioactive.", "r²SCAN+U+rVV10 can choose the wrong magnetic order, or give one to a crystal that really has none."], "caution": "Some of these results are doubtful; see the notes after them.", "structure": {"cell": {"a": 16.235, "b": 3.449, "c": 8.864, "beta": 105.4}, "sites": [["Mn", "4i", 0.036, 0, 0.2719], ["O", "4i", 0.4918, 0, 0.7473], ["At", "4i", 0.1429, 0, 0.5805], ["At", "4i", 0.1448, 0, 0.0675]], "relaxed_in": "r²SCAN+U+rVV10 (U = 1.7 eV on Mn)", "before_relaxation": {"source": "a guess, made by putting other elements into another crystal's structure, with its cell estimated from like compounds, by learned potentials and a fit to DFT's volumes", "space_group": "C2/m", "cell": {"a": 15.599, "b": 3.423, "c": 8.242, "beta": 102.8}, "sites": [["Mn", "4i", 0.0382, 0, 0.2832], ["O", "4i", 0.4883, 0, 0.7355], ["At", "4i", 0.1387, 0, 0.5747], ["At", "4i", 0.1458, 0, 0.0839]]}}, "values": {"formation_energy_eV_per_atom": -0.7, "energy_above_hull_meV_per_atom": 288, "band_gap_eV": 0.0, "states_at_fermi_level_per_eV_per_atom": 0.15, "unenhanced_sommerfeld_coefficient_mJ_per_K2_per_mol_of_atoms": 0.35, "density_g_per_cm3": 6.81, "volume_Å3_per_atom": 29.91, "magnetic_order": "ferromagnetic", "kind_of_order_is_decided_in_this_method": false, "net_moment_μB_per_formula_unit": 4.0, "formation_energy_with_spin_orbit_eV_per_atom": -0.688, "band_gap_with_spin_orbit_eV": 0.0, "states_at_fermi_level_with_spin_orbit_per_eV_per_atom": 0.29, "dimensions_of_bonding": 1, "is_polar": false, "nearest_neighbours_Å": {"Mn–O": 1.78, "Mn–At": 2.82}, "neighbours": {"Mn": "2 O at 1.78 Å (152° apart), 4 At (2 at 2.82 to 2.85 and 2 at 3.49 to 3.60 Å) and 2 Mn at 3.45 Å [MnO₂At₄ octahedron, uneven bonds, angles 75 to 107°]", "O": "2 Mn at 1.78 Å (152° apart)", "At1": "2 Mn at 2.82 and 3.49 Å and 2 At at 3.45 Å", "At2": "2 Mn at 2.85 and 3.60 Å and 2 At at 3.45 Å"}, "lowest_mixture_of_other_formulas": [{"formula": "MnO", "space_group": "Fm-3m", "share_of_atoms": 0.5, "formation_energy_eV_per_atom": -1.976, "structure_is_from": "the Materials Project"}, {"formula": "At", "share_of_atoms": 0.5}], "energy_above_that_mixture_meV_per_atom": 288}, "notes_on_the_results": {"notes": ["The strongest bonds, judged by their lengths, form chains, and the shortest contact between those is Mn–At at 3.49 Å.", "The formation energy is relative to Mn's fitted energy, O₂'s fitted energy and solid At₂ (a calculated form, as the solid has never been made).", "The relaxed crystal is itself among the listed phases, one built by analogy with a form of MnOI₂.", "The magnetic order is undecided, since the lowest states are too close to rank with confidence.", "Occupations of the d shells' natural orbitals, out of 1 for each spin, with U = 1.7 eV on Mn: Mn, majority 1.00 × 2, 0.99, 0.96, 0.61 and minority 0.24, 0.12 × 2, 0.10, 0.03.", "The electrons with a U may settle in several states, and this is the lowest that a search found in this cell.", "The crystal comes out as a metal with its U, which suits insulators: a U favours moments, and an order of charges or orbitals that would open a gap can be missed."]}, "run_times": {"relaxation_and_ground_state": ["Our DFT code, r²SCAN+U+rVV10 single point, 4 runs (8 atoms, spin-polarised): from 40 s (24 k-points, light settings) to 85 s (60 k-points) on 4 vCPUs (Intel Xeon), summing to 4.2 min.", "Our DFT code, r²SCAN+U+rVV10 single point, 23 runs (spin-polarised, light settings): from 26 s (8 atoms, 240 k-points) to 4.1 min (32 atoms, 60 k-points) on 16 vCPUs, summing to 31 min.", "Our DFT code, r²SCAN+U+rVV10 search for the lowest filling of the orbitals, 2 runs (8 atoms, 15 k-points, spin-polarised, light settings): 26 to 51 s each on 4 vCPUs (Intel Xeon).", "Our DFT code, r²SCAN+U+rVV10 relaxation, stopped by an error, 3 runs (spin-polarised): from 25 min (8 atoms, 192 k-points, 30 steps) to 44 min (32 atoms, 24 k-points, 30 steps) on 16 vCPUs (Intel Xeon), summing to 1.7 h.", "Our DFT code, r²SCAN+U+rVV10 relaxation, 9 runs (spin-polarised): from 7.0 min (8 atoms, 192 k-points, 14 steps) to 77 min (16 atoms, 210 k-points, 21 steps) on 16 vCPUs (Intel Xeon), summing to 4.1 h.", "Our DFT code, r²SCAN+U+rVV10 relaxation (32 atoms, 120 k-points, spin-polarised, 11 steps): 3.1 h on 32 vCPUs (Intel Xeon).", "Our DFT code, r²SCAN+U+rVV10 single point with band energies (8 atoms, 480 k-points, bands at 264 k-points, spin-polarised): 3.0 min on 16 vCPUs (Intel Xeon).", "Our DFT code, r²SCAN+U+rVV10 single point with density of states (8 atoms, 96 k-points, 768-point k-mesh for the density of states, spin-polarised): 76 s on 16 vCPUs (Intel Xeon).", "Our DFT code, r²SCAN+U+rVV10+SOC single point with density of states (8 atoms, 96 k-points, 768-point k-mesh for the density of states): 9.6 min on 16 vCPUs (Intel Xeon).", "Together these used 204 vCPU-hours."]}}